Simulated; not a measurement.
{"formula": "Ca3Ir2As3", "space_group": "Cmcm", "property": "electric field gradients and quadrupole couplings", "method": {"name": "r²SCAN", "program": "dft", "known_error": "These runs use's own PAW data, which differ from the ground state's."}, "notes": ["The gradients are for atoms at rest. Vzz is the tensor's principal value of largest size. A coupling is the size of eQVzz/h, for the isotope's tabulated quadrupole moment Q (Stone, IAEA, INDC(NDS)-0833, 2021). A site's number counts its element's sites in the structure's order.", "Spin–orbit coupling is left out, which can move the gradients at and beside Ir. In our tests it moved some heavy elements' by next to nothing, and Bi's in Bi₂Se₃ by over half."], "caution": "Some of these results are doubtful; see the notes after them.", "values": {"sites": {"Ca1": {"Vzz_1e21_V_per_m2": 2.88, "asymmetry": 0.04, "isotope": "43Ca", "quadrupole_coupling_size_MHz": 2.84, "highest_NQR_line_MHz": 0.608}, "Ca2": {"Vzz_1e21_V_per_m2": -1.96, "asymmetry": 0.01, "isotope": "43Ca", "quadrupole_coupling_size_MHz": 1.94, "highest_NQR_line_MHz": 0.415}, "Ir": {"Vzz_1e21_V_per_m2": 18.9, "asymmetry": 0.1, "Vzz_axis": "towards a neighbouring As", "isotope": "191Ir", "quadrupole_coupling_size_MHz": 373, "highest_NQR_line_MHz": 187}, "As1": {"Vzz_1e21_V_per_m2": 7.8, "asymmetry": 0.85, "isotope": "75As", "quadrupole_coupling_size_MHz": 58.6, "highest_NQR_line_MHz": 32.7}, "As2": {"Vzz_1e21_V_per_m2": 14.1, "asymmetry": 0.24, "isotope": "75As", "quadrupole_coupling_size_MHz": 106, "highest_NQR_line_MHz": 53.4}}}, "structure": {"cell": {"a": 4.31, "b": 10.766, "c": 14.321}, "sites": [["Ca", "4c", 0, 0.1368, 0.25], ["Ca", "8f", 0, 0.4172, 0.1096], ["Ir", "8f", 0, 0.2968, 0.6008], ["As", "4c", 0, 0.8324, 0.25], ["As", "8f", 0, 0.1395, 0.0362]], "relaxed_in": "r²SCAN", "starting_structure": "a calculated one from the Alexandria database"}, "ground_state": {"method": "r²SCAN", "program": "dft", "energy_above_hull_meV_per_atom": 66, "magnetic_order": "none"}, "notes_on_the_results": {"notes": ["Among the atoms of Ir, Vzz lies along 2 different directions.", "By Löwdin's projections in the DFT code, Ir's d orbitals hold 8.16 electrons, and dxy + dx²−y² − (dxz + dyz)/2 − dz² is −0.04, with z along the axis of Vzz. These counts move charge from anions to cations, so they compare only between sites with like neighbours, and to about 0.03 electron. A positive imbalance makes Vzz more positive, but uneven p orbitals, which aren't counted, often outweigh it.", "The gradient at Ir is less sure than the known error says.", "At Ca1, Ca2, As1 and As2, a coarser mesh of k-points may change the gradient by up to a quarter, or by 0.04 × 10²¹ V/m² where it is small.", "Where the asymmetry is near 1, Vzz's sign and axis say little."]}, "run_times": {"this_property": ["r²SCAN single point with electric field gradients (16 atoms, 648 k-points): 5.0 min on 4 vCPUs (Intel Xeon).", "r²SCAN single point with electric field gradients on a coarser k-mesh as a check (16 atoms, 288 k-points): 3.8 min on 4 vCPUs (Intel Xeon).", "r²SCAN single point (16 atoms, 288 k-points): 13 s on 16 vCPUs (AMD EPYC).", "Together these used 38 vCPU-minutes."]}}